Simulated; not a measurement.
{"formula": "SrZnO2", "space_group": "I-42d", "property": "spin–orbit splittings at the band edges", "method": {"name": "r²SCAN with spin–orbit coupling", "program": "dft", "known_error": "In our tests on 11 semiconductors with no atom heavier than tellurium, r²SCAN's split-off energies were typically 5% under the measured ones (in Carrier and Wei, arXiv:cond-mat/0403409), while its gaps are usually too narrow, and its spin splittings have had only one test against measurement (Sakano et al., arXiv:1205.3005)."}, "notes": ["The bands, and so the gap, were made self-consistent with spin–orbit coupling, with no atom moved.", "The remaining notes are on the crystal's structure and ground state.", "The gap in r²SCAN is typically 20 to 30% too narrow, by our tests."], "structure": {"cell": {"a": 5.712, "c": 6.971}, "sites": [["Sr", "4a", 0, 0, 0], ["Zn", "4b", 0, 0, 0.5], ["O", "8d", 0.3141, 0.25, 0.125]], "relaxed_in": "r²SCAN", "starting_structure": "a calculated one from the Alexandria database"}, "values": {"r²SCAN_gap_without_the_coupling_eV": 2.52, "r²SCAN_gap_with_the_coupling_eV": 2.52, "valence_top_at": "Γ", "conduction_bottom_at": "Γ", "valence_spin_splitting_meV": 0, "valence_spin_splitting_coefficient_α_eV_Å": "under 0.05", "conduction_spin_splitting_meV": 0, "conduction_spin_splitting_coefficient_α_eV_Å": "under 0.05"}, "measured": ["Measured on SrZnO2 (Pnma): band gap 3.95 eV (nanostructure, optical absorption edge)."], "ground_state": {"method": "r²SCAN", "program": "dft", "energy_above_hull_meV_per_atom": 97, "magnetic_order": "none"}, "notes_on_the_results": {"notes": ["Without the coupling, neither edge is a threefold level that lies clear of the other bands, so no split-off energy is given.", "Spins at the valence edge: the band's two branches lie within 1 meV of each other. Near Γ they have no splitting that is linear in k, or one with a coefficient under 0.05 eV Å. The fit gives about 0.009, which is too small to be resolved here.", "Spins at the conduction edge: the band's two branches lie within 1 meV of each other. Near Γ they have no splitting that is linear in k, or one with a coefficient under 0.05 eV Å. The fit gives about 0.005, which is too small to be resolved here.", "The remaining notes are on the crystal's structure and ground state.", "The crystal lies 97 meV per atom above another structure of this formula, a measured one (COD 1540012) in space group Pnma."]}, "run_times": {"this_property": ["r²SCAN+SOC single point with band energies (8 atoms, 72 k-points, with a search for the band edges over many further k-points): 12 s on 16 vCPUs (AMD EPYC)."]}}